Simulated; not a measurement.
{"formula": "CuZn", "space_group": "Pm-3m", "property": "the elastic constants, and the bulk, shear and Young's moduli", "method": {"name": "small strains, starting from the crystal as relaxed in vdW-DF-cx", "program": "VASP 6.6.1", "run_in": "vdW-DF-cx", "as_run": ["VASP strained the relaxed crystal, in vdW-DF-cx."], "in_general": "The cell is strained slightly along each independent direction, its atoms are relaxed, and the elastic constants are read from the stresses, in the ground state's own method and magnetic order. The moduli are Hill's means for a dense polycrystal at 0 K. They say how a perfect crystal gives at first, and nothing of when it yields or breaks. Our DFT code, VASP or ABINIT gives the forces and stresses, and our own scripts fit the constants to them. Outside our DFT code they also relax the atoms, and they correct VASP's stress for its cutoff."}, "notes": ["VASP strained the relaxed crystal, in vdW-DF-cx."], "caution": "Some of these results are doubtful; see the notes after them.", "values": {"bulk_modulus_in_GPa": 132, "shear_modulus_in_GPa": 35, "Young's_modulus_in_GPa": 97}, "structure": {"cell": {"a": 2.92}, "sites": [["Cu", "1a", 0, 0, 0], ["Zn", "1b", 0.5, 0.5, 0.5]], "relaxed_in": "vdW-DF-cx", "starting_structure": "a measured one from the Crystallography Open Database"}, "notes_on_the_results": {"notes": ["Elastic constants in GPa (atoms relaxed under strains of about 2%): C₁₁ = 139, C₁₂ = 128, C₄₄ = 92.5.", "A polycrystal, by Hill's mean: bulk modulus 132 GPa, shear modulus 35.1 GPa, Young's modulus 96.7 GPa, Poisson's ratio 0.38. The crystal is so anisotropic that the mean is only a rough guide, since Reuss's and Voigt's bounds put the shear modulus between 12.5 and 57.7 GPa."]}, "run_times": {"this_calculation": ["The learned potential PET-OMat, finite-difference Hessian to precondition DFT's relaxation, 2 runs (2 atoms): 1 s each on 4 vCPUs (Intel Xeon).", "VASP, vdW-DF-cx relaxation in a fixed cell for the elastic constants, 2 runs (2 atoms, 28×28×28 k-mesh, 1 step): 3.0 to 3.1 min each on 16 vCPUs.", "Together these used 97 vCPU-minutes."]}}